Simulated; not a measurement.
{"formula": "Sc8C3OS3", "space_group": "R-3m", "property": "orbital make-up of the electronic states", "method": {"name": "r²SCAN, with Löwdin's projections of the states", "program": "our DFT code", "known_error": "In our tests on 61 crystals, our DFT code and VASP agreed within 0.05 eV on a centre and 1 point on a share nine times in ten, but another choice of orbitals often changes a share by 10 to 60% of itself, and typically moves a centre by 0.1 eV, or by 0.3 for an early metal's d and 0.7 for a metal's p."}, "notes": ["Our DFT code projects the states on free atoms' orbitals, made orthogonal by Löwdin's method, and our own script averages over energy, so counts and shares are approximate.", "A shell's centre is the mean energy of the middle 80% of its filled states, over all its element's atoms, and its marks are the means around their 10% and 90% points. Its count includes its share of the bonds, so a formally empty shell has one too.", "What a shell has below the lowest energy that is counted, as in the 2s bands of N, O and F, is left out, so its count can be short.", "Energies are from the Fermi level, and states are counted down to −12 eV. A shell may have gaps between its marks, so its centre is a mean and needn't be a level. Weight in a distant band can pull a mark far out, and the centre too.", "Densities of states are of both spins, and are converged to about 5%, except beside narrow peaks and in dips. Those at the Fermi level are averaged over about 0.1 eV, so beside a steep edge they take in its tail.", "The rest of the states lies in shells that aren't named, such as most elements' outer s, or in no orbital, as between the atoms. Most metals' empty p shells aren't projected on, so their neighbours' counts and shares take in part of that weight.", "The d shell of Sc is wide enough to take in part of the neighbours' states, so its weight in the filled states and at the Fermi level can be too high."], "values": {"filled_shells": {"Sc 3d": {"electrons_per_atom": 1.7, "centre_eV": -2.96, "lower_mark_eV": -7.3, "upper_mark_eV": -0.4}, "C 2p": {"electrons_per_atom": 3.5, "centre_eV": -2.51, "lower_mark_eV": -3.7, "upper_mark_eV": -1.8}, "O 2p": {"electrons_per_atom": 5.0, "centre_eV": -5.99, "lower_mark_eV": -6.5, "upper_mark_eV": -4.9}, "S 3p": {"electrons_per_atom": 4.8, "centre_eV": -4.9, "lower_mark_eV": -6.2, "upper_mark_eV": -3.1}}, "states_at_the_fermi_level_per_eV_per_atom": 0.35, "mean_states_per_eV_per_atom_in_ranges_from_the_fermi_level": {"−1.5 to 0 eV": 0.19, "−0.3 to 0 eV": 0.28, "0 to 0.3 eV": 0.37, "0 to 1.5 eV": 0.41}, "shares_at_the_fermi_level_percent": {"Sc 3d": 89, "C 2p": 3, "S 3p": 2, "the rest": 5}, "states_at_the_fermi_level_per_eV_per_atom_of_its_element": {"Sc 3d": 0.59, "C 2p": 0.06, "O 2p": 0.014, "S 3p": 0.044}}, "structure": {"cell": {"a": 6.802, "c": 17.426}, "sites": [["Sc", "6c", 0, 0, 0.2364], ["Sc", "18h", 0.1627, 0.8373, 0.0964], ["C", "9d", 0.5, 0, 0.5], ["O", "3b", 0, 0, 0.5], ["S", "9e", 0.5, 0, 0]], "relaxed_in": "r²SCAN", "starting_structure": "a calculated one from the Alexandria database"}, "ground_state": {"method": "r²SCAN", "program": "our DFT code", "energy_above_hull_meV_per_atom": 27, "magnetic_order": "none"}, "notes_on_the_results": {"notes": ["Within 1.5 eV of the Fermi level the density of states, per eV and atom and averaged over about 0.1 eV, is highest (0.60) at the upper end of that range. Within 1.5 eV of the Fermi level it is lowest (0.036) at −1.25 eV."]}, "run_times": {"this_property": ["Our DFT code, r²SCAN single point with density of states (15 atoms, 7×7×7 k-mesh, 12×12×12 k-mesh for the density of states): 21 s on 16 vCPUs (AMD EPYC)."]}}